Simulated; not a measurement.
{"material": "amorphous Hf₆₂Si₂₇Zr₁₁ oxide", "nominal_atomic_percent": {"Hf": 20.67, "O": 66.67, "Si": 9.0, "Zr": 3.67}, "how_its_cells_were_made": "The learned potential PET-MAD-S 1.6 cooled 6 melts of about 100 atoms (starting temperature 4100 to 4500 K) at 91 to 99 K/ps, with its pressure corrected to DFT's, to 45% of their starting temperature, and then to 300 K in a few ps. VASP, in r²SCAN+rVV10 without spin, then relaxed each glass's atoms and volume at 0 K. Springs kept the hot anions from pairing. So fast a quench leaves more disorder than a real glass has, and the composition may really crystallise or unmix.", "cells": 6, "density": {"method": "The volume that VASP's r²SCAN+rVV10 gave after the learned potential's quench.", "known_error": "It was 4% from the measured density (root mean square) in 45 oxide glasses and dense films.", "g_per_cm3": 6.95}, "thermal_conductivity": {"method": "Calculated by the harmonic theory of Allen and Feldman, in r²SCAN+rVV10 without spin, by our plane-wave PAW DFT code. That relaxed each cell's atoms again at its volume, to 0.003 eV/Å, and found its force constants by perturbation theory, at 500 eV and Γ. They were interpolated to 4×4×4 wavevectors, with the long-ranged forces of the Born charges. A mode's diffusivity sums its couplings to the others by the heat flux, and we gave that sum's delta function a Gaussian's standard deviation of 1.2 to 1.3 meV, which is four spacings of the lower half of the modes. The modes have Bose–Einstein statistics, and the structure is frozen at every temperature. Anharmonicity, the long free paths of sound waves, any electrons' heat and a film's interfaces are left out.", "known_error": "It usually reads low, and it failed its check on films. For about 55 bulk oxide glasses at room temperature, it gave a median 0.8 of the measured value, and 0.65 to 1.1 for eight in ten. About a quarter of those were measured as diffusivities, which we multiplied by our own heat capacities. For 19 oxide and nitride films the median was 0.8 too, but that range was 0.5 to 1.6, and it predicted the changes between one laboratory's films no better than assuming none. In–Zn and In–Ga–Zn oxides read 0.45 to 0.75, and no oxide of Hf or Zr could be checked. Other temperatures are nearly unchecked, and the cold values can be much lower still, as Si₃N₄'s was at 100 K.", "numerical_tests": "In tests on three to fourteen oxide cells each, other k-points, a higher cutoff or HSE06 moved the value at 300 K by under 2%. Twice the atoms moved Al₂O₃'s by 2%, and SiO₂'s by −1 ± 8%. VASP's force constants, with our own sum, agreed within 3% in two cells.", "cautions": ["Some of these results are doubtful; see the notes after them."], "at_300_k_w_per_m_k": 0.705, "its_standard_error_over_the_cells": 0.02, "by_cell_at_300_k_w_per_m_k": {"1": 0.727, "2": 0.683, "3": 0.77, "4": 0.634, "5": 0.719, "6": 0.695}, "thermal_diffusivity_at_300_k_mm2_per_s": 0.305, "by_temperature_w_per_m_k": {"100 K": 0.353, "150 K": 0.483, "200 K": 0.58, "250 K": 0.652, "300 K": 0.705, "400 K": 0.773, "500 K": 0.813, "600 K": 0.838}, "notes_on_the_results": {"cautions": ["In cell 3, some interpolated modes away from Γ are imaginary, and are left out."]}}, "minimum_thermal_conductivity": {"method": "Cahill and Pohl's formula, for comparison, with the speeds of sound from Voigt's averages of VASP's r²SCAN+rVV10 elastic constants. For those a learned potential proposed how the ions follow a strain.", "known_error": "For about 75 oxides and nitrides, the value at 300 K was a median 1.0 times the measured one, and 0.7 to 1.6 for eight in ten. Such cells' Young's moduli average about a fifth under the measured ones, so the speeds are probably a tenth low.", "longitudinal_and_transverse_speeds_km_per_s": [4.62, 2.52], "at_300_k_w_per_m_k": 0.89, "at_high_temperature_w_per_m_k": 0.98}, "thermodynamics": {"method": "Our harmonic sums over the same r²SCAN+rVV10 modes of our DFT code, at constant volume.", "known_error": "They weren't checked against measurements. They leave out anharmonicity, expansion, the glass transition and the configurational entropy.", "heat_capacity_j_per_g_k": {"100 K": 0.136, "150 K": 0.204, "200 K": 0.258, "250 K": 0.3, "300 K": 0.332, "400 K": 0.376, "500 K": 0.403, "600 K": 0.419}, "vibrational_entropy_at_300_k_j_per_k_and_mole_of_atoms": 18.7, "zero_point_energy_mev_per_atom": 77.1}, "vibrations": {"method": "Our sums over the same harmonic r²SCAN+rVV10 modes and Allen–Feldman diffusivities of our DFT code, with the cells pooled. A participation ratio is 1 where all atoms share a mode's energy equally.", "known_error": "They weren't checked against measurements. In four cells of various glasses, VASP's wavenumbers agreed within about 5 cm⁻¹ (root mean square). So small a cell describes the lowest band poorly, and overstates a localised mode's participation ratio.", "columns": ["per cent of the modes", "their mean diffusivity in mm²/s", "per cent of the conductivity at 300 K", "their mean participation ratio at Γ", "per cent of the infrared intensity at Γ, by the Born charges of every cell"], "by_wavenumber_per_cm": {"0 to 100": [9.0, 0.531, 21.8, 0.21, 0.7], "100 to 200": [17.3, 0.341, 26.1, 0.3, 3.7], "200 to 300": [14.5, 0.264, 15.6, 0.37, 10.7], "300 to 400": [13.2, 0.253, 12.2, 0.34, 17.4], "400 to 500": [12.4, 0.253, 10.0, 0.32, 17.1], "500 to 600": [10.7, 0.246, 7.0, 0.28, 13.6], "600 to 700": [6.8, 0.271, 4.1, 0.25, 7.4], "700 to 800": [5.2, 0.191, 1.7, 0.16, 6.4], "800 to 900": [3.9, 0.141, 0.7, 0.09, 7.3], "900 to 1000": [3.9, 0.111, 0.4, 0.08, 7.1], "1000 to 1100": [2.5, 0.149, 0.3, 0.06, 6.6], "1100 to 1200": [0.6, 0.121, 0.0, 0.03, 2.0]}}, "dielectric_response": {"method": "Perturbation theory in r²SCAN+rVV10 by our DFT code, on a shifted 2×2×2 mesh, with the ions' part from the harmonic modes at Γ. One soft mode can dominate that part in a cell, so these are medians over every cell.", "known_error": "These weren't themselves checked against measurements. In 356 oxide cells both constants were a median 2% above those of a method in VASP, whose static constant erred by about 25% against measured oxides. That one was 1.6 to 1.8 times too high for five of nine films with much La or Zr, and only 0.4 to 0.6 of the four highest measured constants, those of Nb₂O₅, SrTa₂O₆, LaLuO₃ and a bismuth borate.", "electronic_dielectric_constant": 3.77, "static_dielectric_constant": 14.7, "mean_born_charges_e": {"Hf": 4.87, "O": -2.26, "Si": 3.57, "Zr": 4.83}}, "run_times": ["r²SCAN+rVV10 relaxation, perturbation theory with a field and Allen–Feldman sums in our DFT code, 6 runs (99 to 102 atoms): 679 to 863 s each on 16 vCPUs (AMD EPYC)."]}